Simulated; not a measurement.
{"material": "amorphous SiO₂/largely crystalline HfO₂ with an oxide layer of 75% Po and 25% La", "family": "dipole layers between amorphous silica and largely crystalline hafnia", "design": {"dopant": "La", "codopant": "Po", "share": 75}, "added_cations_1e14_per_cm2": {"La": 1.81, "Po": 5.44}, "method": "Learned potentials made this structure. NEP89 quenched the two films, and PET-MAD relaxed them, and then, with every mass set to 25 u, melted the middle of the stack at 5000 K, held it at 3200 K for 4.5 ps, cooled it to 1400 K in 9 ps and then to 100 K, and relaxed it. r²SCAN at 500 eV (PAW, Γ point, dipole correction) then relaxed it for up to 12 steps, towards 0.12 eV/Å. Atoms tagged 0 stayed where the potentials put them, and those tagged 2 moved as one body. The undoped stacks' and crystalline oxides' values were calculated beforehand in the DFT code, with the same PAW files. A threshold shift is the vacuum step of a blank, which is the same stack with a layer of HfO₂, less this stack's.", "check_against_measurements": "This method missed its check: for six elements, differences between mean shifts were 0.32 V off, where 0.25 was allowed and predicting no change gives 0.44. That supports a large change's direction, and not its size. The other quantities are unchecked. No measured shift was compared for Po.", "limits": "There is no silicon channel, gate metal or fixed charge, and the layer was put at the interface by hand. The potentials have no explicit long-range electrostatics. PET-MAD's energies favour large dipoles more than r²SCAN's do, so it probably exaggerates differences between layers. The slab's free faces can set its gap. The melt's height is fixed by an assumed volume for each oxide, which the added thickness mostly repeats.", "note": "This is one small glass. Its step scatters from glass to glass by 0.6 to 1.2 V, depending on the layer, so only the mean of many is a prediction. A state's shares are as the DFT code divides it among the atoms, and another division would give other shares.", "zero_of_the_shifts": "The blank only adds HfO₂ to HfO₂, which should shift nothing, yet its vacuum step lies 0.26 ± 0.05 V from that of the stack with no layer, for an unknown cause. So the zero of these shifts is unsure by about that much, and those from the blank were mostly more negative than the measured ones.", "threshold_shift_of_all_cells_V": {"mean": -0.697, "standard_error": 0.066, "cells": 127, "mean_from_the_stack_with_no_layer": -0.438}, "r2SCAN": {"vacuum_step_hafnia_less_silica_eV": -2.052, "slab_gap_eV": 1.382, "highest_filled_state_shares": {"O": 0.93, "Si": 0.06, "Hf": 0.0, "La": 0.0, "Po": 0.01}, "lowest_empty_state_shares": {"O": 0.48, "Si": 0.01, "Hf": 0.03, "La": 0.01, "Po": 0.47}, "threshold_shift_V": 0.392, "largest_force_left_eV_per_angstrom": 1.388, "dopants": {"La": {"effective_coordination_number": 5.46, "oxygen_bond_angstrom": 2.411, "share_of_its_oxygens_on_Si": 0.17, "share_of_its_oxygens_on_Hf": 0.75}, "Po": {"effective_coordination_number": 3.66, "oxygen_bond_angstrom": 2.078, "share_of_its_oxygens_on_Si": 0.42, "share_of_its_oxygens_on_Hf": 0.42}}, "Si_O_Si_bridges": 42, "oxygens_on_one_Si": 12, "O_O_bonds": 0}, "structure_from_the_learned_potentials": {"cell_angstrom": [10.5, 10.5, 30.0], "elements": "O O O O O O Si O O O O Si O Si O O O O O O Si Si O O O Si O O Si Si O O Si O O O Si Si O O O Si O Si O Si O O O O O Si Si Si O O Si Si O Si O Si O Si O O O Si O O O Si O Hf Hf O O Hf O Hf Hf O O Hf O O Hf O O O O O Hf Hf Hf O O O O O O Hf O Hf O O O Hf O Hf O Hf Hf Hf O O Hf O O O O O O Hf O O O O O O O O Hf O O O Hf Hf O O Hf Hf O O O O O La Po O O O Po O O Po Po Po O O Po O La O O O O", "tags": "01110010100100101010101110010100001011001011010001100111001001001101110112221122112222222111111122212222122211122111112121111222112112212122211111111111111111111111111", "positions_angstrom": [[5.513, 0.102, 5.741], [9.636, 0.501, 9.922], [7.963, 6.317, 12.03], [6.259, 7.256, 10.489], [1.048, 9.253, 6.504], [4.401, 6.578, 8.629], [5.304, 3.643, 10.209], [0.268, 1.223, 5.699], [4.435, 9.544, 14.676], [9.171, 1.807, 7.686], [7.974, 6.078, 5.571], [5.562, 0.149, 14.309], [6.774, 4.021, 6.55], [9.333, 6.546, 8.313], [5.262, 1.446, 15.273], [2.059, 8.61, 8.818], [9.039, 8.819, 11.46], [5.366, 3.629, 8.631], [9.447, 6.662, 9.906], [2.837, 3.448, 9.191], [5.077, 7.74, 9.53], [8.251, 4.642, 6.35], [5.836, 4.836, 11.154], [2.435, 4.573, 17.198], [4.414, 4.439, 15.107], [6.03, 10.327, 8.755], [4.247, 4.987, 6.587], [6.311, 10.444, 10.312], [10.263, 1.562, 8.838], [2.46, 8.628, 10.371], [8.074, 7.434, 7.758], [4.642, 2.486, 6.332], [9.298, 1.867, 6.065], [9.106, 3.44, 5.628], [3.658, 3.736, 10.452], [2.879, 0.58, 6.24], [6.47, 0.981, 11.517], [1.344, 6.095, 11.893], [4.71, 0.629, 8.214], [7.489, 8.835, 5.644], [10.468, 0.339, 12.437], [4.408, 0.924, 6.624], [2.031, 9.901, 11.261], [1.584, 0.612, 12.284], [7.22, 0.104, 7.701], [7.697, 5.791, 17.276], [5.75, 8.758, 8.517], [9.016, 5.047, 7.739], [2.831, 7.26, 6.683], [1.85, 2.042, 11.48], [2.206, 0.604, 13.757], [1.318, 0.357, 6.62], [1.547, 7.996, 7.41], [1.621, 3.243, 10.381], [1.893, 7.219, 10.917], [1.297, 4.62, 11.218], [7.268, 7.373, 6.325], [4.265, 6.544, 7.007], [5.505, 0.72, 12.778], [5.257, 3.793, 7.018], [1.049, 0.831, 8.157], [6.388, 6.247, 11.719], [5.643, 7.14, 6.364], [7.098, 10.354, 6.089], [6.058, 2.401, 10.889], [4.056, 8.519, 10.498], [0.276, 7.023, 7.693], [9.284, 10.461, 11.401], [5.558, 6.623, 13.062], [0.259, 2.915, 9.567], [8.124, 0.929, 5.427], [9.172, 7.18, 11.398], [9.362, 10.016, 20.939], [0.463, 1.824, 24.142], [0.464, 7.079, 24.14], [5.716, 2.977, 24.564], [7.948, 1.788, 16.183], [1.834, 3.22, 19.228], [9.218, 8.228, 24.565], [9.215, 9.664, 23.036], [9.393, 8.677, 18.387], [9.474, 9.347, 16.443], [2.209, 8.226, 24.566], [7.463, 7.08, 24.145], [7.463, 0.575, 22.556], [3.963, 0.574, 22.553], [2.214, 4.413, 23.043], [5.714, 8.228, 24.573], [9.214, 5.786, 24.514], [5.805, 4.625, 20.948], [8.917, 0.313, 18.389], [0.687, 9.854, 18.8], [3.911, 5.928, 20.442], [9.181, 2.103, 17.799], [7.664, 6.19, 20.588], [8.1, 7.13, 14.686], [7.467, 3.301, 22.749], [3.964, 5.826, 22.558], [0.467, 5.817, 22.561], [2.997, 1.81, 18.35], [0.465, 3.292, 22.751], [3.963, 7.077, 24.145], [5.711, 0.537, 24.51], [2.213, 9.662, 23.035], [9.209, 7.363, 20.181], [0.464, 8.541, 22.742], [2.217, 5.784, 24.515], [5.715, 4.417, 23.039], [5.373, 1.908, 20.062], [3.791, 0.723, 20.286], [2.322, 5.984, 13.21], [5.713, 9.665, 23.041], [9.218, 4.415, 23.042], [5.453, 8.516, 19.28], [2.257, 7.154, 20.458], [0.631, 7.356, 18.522], [0.381, 6.076, 20.229], [5.682, 7.097, 20.625], [2.212, 2.974, 24.571], [0.337, 4.721, 18.663], [3.964, 3.3, 22.754], [2.137, 4.635, 20.758], [5.477, 9.828, 20.84], [5.988, 3.583, 19.252], [7.77, 2.703, 19.04], [9.213, 0.534, 24.509], [3.965, 8.548, 22.756], [0.463, 0.567, 22.557], [2.208, 1.898, 20.762], [9.199, 4.896, 20.924], [7.463, 5.827, 22.561], [2.243, 9.788, 20.805], [2.204, 8.556, 18.943], [9.214, 2.976, 24.568], [5.712, 5.786, 24.513], [1.686, 3.535, 14.757], [7.464, 1.831, 24.138], [0.547, 0.52, 20.459], [7.463, 8.548, 22.754], [2.212, 0.532, 24.507], [3.963, 1.827, 24.139], [4.263, 5.431, 17.044], [4.039, 7.084, 18.526], [8.762, 6.944, 17.385], [0.63, 7.257, 15.27], [6.925, 9.728, 14.462], [5.593, 3.605, 17.172], [2.616, 1.25, 16.161], [6.112, 7.718, 14.813], [8.303, 4.425, 16.58], [6.248, 6.187, 16.564], [2.245, 9.397, 16.569], [0.545, 4.762, 16.491], [3.935, 9.789, 18.775], [3.668, 6.951, 15.77], [9.598, 8.53, 14.681], [3.174, 4.108, 13.577], [6.69, 3.155, 15.506], [0.061, 2.196, 19.464], [4.134, 4.538, 18.97], [2.503, 8.33, 14.878], [10.398, 6.674, 12.363], [7.439, 0.583, 20.198], [7.291, 8.839, 18.811], [7.146, 5.395, 18.784], [0.48, 2.701, 16.881], [8.009, 0.803, 11.978]]}, "structure_after_r2SCAN": {"cell_angstrom": [10.5, 10.5, 30.0], "elements": "O O O O O O Si O O O O Si O Si O O O O O O Si Si O O O Si O O Si Si O O Si O O O Si Si O O O Si O Si O Si O O O O O Si Si Si O O Si Si O Si O Si O Si O O O Si O O O Si O Hf Hf O O Hf O Hf Hf O O Hf O O Hf O O O O O Hf Hf Hf O O O O O O Hf O Hf O O O Hf O Hf O Hf Hf Hf O O Hf O O O O O O Hf O O O O O O O O Hf O O O Hf Hf O O Hf Hf O O O O O La Po O O O Po O O Po Po Po O O Po O La O O O O", "tags": "01110010100100101010101110010100001011001011010001100111001001001101110112221122112222222111111122212222122211122111112121111222112112212122211111111111111111111111111", "positions_angstrom": [[5.513, 0.102, 5.741], [9.621, 0.471, 9.89], [8.111, 6.514, 12.057], [6.224, 7.266, 10.54], [1.048, 9.253, 6.504], [4.401, 6.578, 8.629], [5.369, 3.712, 10.261], [0.268, 1.223, 5.699], [4.444, 9.008, 14.265], [9.171, 1.807, 7.686], [7.974, 6.078, 5.571], [5.576, -0.332, 14.105], [6.774, 4.021, 6.55], [9.333, 6.546, 8.313], [5.285, 0.826, 15.26], [2.059, 8.61, 8.818], [9.2, 8.883, 11.489], [5.366, 3.629, 8.631], [9.51, 6.69, 9.891], [2.837, 3.448, 9.191], [5.085, 7.738, 9.531], [8.251, 4.642, 6.35], [6.62, 4.756, 10.692], [2.409, 4.134, 16.883], [4.406, 3.998, 14.81], [6.03, 10.327, 8.755], [4.247, 4.987, 6.587], [6.421, 10.397, 10.285], [10.263, 1.562, 8.838], [2.492, 8.582, 10.353], [8.074, 7.434, 7.758], [4.642, 2.486, 6.332], [9.298, 1.867, 6.065], [9.106, 3.44, 5.628], [4.244, 4.242, 11.341], [2.879, 0.58, 6.24], [6.499, 0.952, 11.474], [1.476, 5.99, 11.802], [4.71, 0.629, 8.214], [7.489, 8.835, 5.644], [10.515, 0.462, 12.425], [4.408, 0.924, 6.624], [1.946, 9.779, 11.278], [1.632, 0.603, 12.205], [7.22, 0.104, 7.701], [7.675, 5.264, 17.11], [5.75, 8.758, 8.517], [9.016, 5.047, 7.739], [2.831, 7.26, 6.683], [1.994, 1.998, 11.419], [2.33, 0.567, 13.654], [1.318, 0.357, 6.62], [1.547, 7.996, 7.41], [1.68, 3.201, 10.212], [2.075, 7.094, 10.833], [1.309, 4.492, 11.259], [7.268, 7.373, 6.325], [4.265, 6.544, 7.007], [5.565, 0.545, 12.73], [5.257, 3.793, 7.018], [1.049, 0.831, 8.157], [6.631, 6.102, 11.551], [5.643, 7.14, 6.364], [7.098, 10.354, 6.089], [5.977, 2.327, 10.889], [4.087, 8.593, 10.475], [0.276, 7.023, 7.693], [9.336, 10.534, 11.404], [5.751, 6.202, 12.945], [0.182, 2.859, 9.661], [8.124, 0.929, 5.427], [9.338, 7.268, 11.36], [9.337, 9.459, 20.739], [0.433, 1.288, 23.967], [0.433, 6.542, 23.966], [5.686, 2.441, 24.389], [7.936, 1.257, 16.039], [1.809, 2.753, 19.104], [9.187, 7.692, 24.39], [9.184, 9.128, 22.862], [9.36, 8.182, 18.31], [9.475, 8.837, 16.365], [2.178, 7.69, 24.392], [7.433, 6.544, 23.97], [7.432, 0.038, 22.381], [3.932, 0.038, 22.379], [2.183, 3.877, 22.869], [5.684, 7.692, 24.398], [9.184, 5.25, 24.339], [5.764, 4.084, 20.754], [8.939, -0.149, 18.276], [0.71, 9.378, 18.617], [3.894, 5.421, 20.249], [9.17, 1.632, 17.639], [7.618, 5.609, 20.408], [8.172, 6.676, 14.728], [7.436, 2.764, 22.574], [3.933, 5.29, 22.384], [0.436, 5.281, 22.386], [3.006, 1.395, 18.2], [0.435, 2.755, 22.576], [3.932, 6.54, 23.97], [5.68, 0.0, 24.336], [2.182, 9.125, 22.86], [9.131, 6.821, 20.054], [0.433, 8.005, 22.567], [2.186, 5.248, 24.34], [5.685, 3.881, 22.864], [5.327, 1.405, 19.926], [3.754, 0.218, 20.143], [2.481, 5.786, 13.096], [5.683, 9.129, 22.866], [9.187, 3.879, 22.868], [5.417, 8.021, 19.117], [2.24, 6.628, 20.327], [0.577, 6.902, 18.441], [0.345, 5.555, 20.083], [5.671, 6.583, 20.441], [2.181, 2.437, 24.397], [0.446, 4.242, 18.586], [3.934, 2.763, 22.58], [2.188, 4.102, 20.642], [5.453, 9.314, 20.68], [5.896, 3.05, 19.04], [7.697, 2.188, 18.842], [9.182, -0.002, 24.334], [3.934, 8.012, 22.581], [0.432, 0.031, 22.382], [2.159, 1.373, 20.608], [9.156, 4.34, 20.756], [7.432, 5.291, 22.386], [2.206, 9.27, 20.653], [2.198, 8.032, 18.823], [9.184, 2.44, 24.394], [5.681, 5.25, 24.338], [1.437, 3.449, 14.423], [7.434, 1.294, 23.963], [0.505, 0.012, 20.261], [7.432, 8.012, 22.579], [2.182, -0.005, 24.332], [3.932, 1.29, 23.965], [4.235, 4.905, 16.724], [3.971, 6.641, 18.372], [8.717, 6.425, 17.33], [0.663, 6.804, 15.179], [6.926, 9.225, 14.214], [5.53, 3.056, 16.94], [2.71, 0.838, 16.004], [6.149, 7.254, 14.677], [8.244, 3.91, 16.371], [6.232, 5.682, 16.395], [2.32, 9.001, 16.346], [0.563, 4.202, 16.096], [3.901, 9.314, 18.63], [3.76, 6.586, 15.57], [9.63, 8.015, 14.63], [3.179, 3.808, 13.156], [6.65, 2.558, 15.347], [0.048, 1.707, 19.279], [4.112, 4.091, 18.718], [2.562, 7.843, 14.666], [10.585, 6.731, 12.296], [7.4, 0.096, 20.026], [7.229, 8.406, 18.607], [7.092, 4.829, 18.599], [0.442, 2.232, 16.649], [8.035, 0.828, 11.991]]}, "run_times": ["melt and quench of 2 cells with the learned potential PET-MAD, 64 runs (167 atoms): 2,121 to 5,614 s each on 4 vCPUs (AMD EPYC, Intel Xeon).", "r²SCAN relaxation, 128 runs (167 atoms): 525 to 2,650 s each on 16 vCPUs (AMD EPYC, Intel Xeon).", "HSE06 single point, 4 runs (167 atoms): 605 to 1,013 s each on 16 vCPUs (AMD EPYC)."]}